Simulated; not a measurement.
{"formula": "Eu2SiO3Cl2", "space_group": "I4/m", "property": "electronic permittivity and Born charges", "method": {"name": "HSE06 perturbation theory, with the ions held, on the structure from r²SCAN, in its magnetic order", "program": "dft", "known_error": "In our tests of HSE06 on 15 magnetic insulators, beside four in which it gave no value or didn't finish, the electronic permittivity was typically 6% from the measured one, and no crystal's mean error was much over 10%, except in two compounds of Eu, whose values were 20 and 51% too high."}, "notes": ["The indices and the reflectance, at normal incidence, hold well below the gap and above the vibrations, and the polarisability is by Clausius and Mossotti's relation. A single permittivity is a mean over directions, and the single index and the reflectance follow from the mean electronic permittivity. The principal indices are listed lowest first, and the birefringence is their spread.", "Tensors have x along a and y in the plane of a and b, and a Born tensor is that of the atom at its site's listed position, with a row for each direction of the field. An element's sites are numbered in the structure's order.", "The structure's stability wasn't tested in HSE06.", "The remaining notes are on the crystal's structure and ground state.", "r²SCAN can make the volume of a compound of divalent Eu 5% too small.", "r²SCAN puts europium's filled 4f states too high, so the real gap may be much wider than r²SCAN's.", "r²SCAN can choose the wrong magnetic order, or give one to a crystal that really has none."], "caution": "Some of these results are doubtful; see the notes after them.", "values": {"electronic_permittivity": 3.15, "refractive_index": 1.78, "principal_refractive_indices": [1.748, 1.789, 1.789], "birefringence": 0.041, "reflectance_below_the_gap": 0.078, "electronic_polarisability_Å3_per_formula_unit": 14.7, "electronic_permittivity_tensor": [[3.2, 0, 0], [0, 3.2, 0], [0, 0, 3.06]], "born_charges_e": [{"site": "Eu", "mean": 2.59, "tensor": [[2.8, 0.14, -0.04], [0.14, 2.64, -0.11], [-0.03, -0.16, 2.33]]}, {"site": "Si", "mean": 3.32, "tensor": [[3.0, 0, 0], [0.1, 3.4, 0], [0, 0, 3.57]]}, {"site": "O1", "mean": -2.01, "tensor": [[-1.34, -0.43, 0], [-0.5, -2.93, 0], [0, 0, -1.76]]}, {"site": "O2", "mean": -2.0, "tensor": [[-1.91, 0.2, 0.14], [0.18, -1.93, -0.34], [0.14, -0.29, -2.16]]}, {"site": "Cl1", "mean": -1.25, "tensor": [[-1.55, -0.01, 0], [0.01, -1.55, 0], [0, 0, -0.63]]}, {"site": "Cl2", "mean": -1.22, "tensor": [[-1.46, 0.02, 0], [-0.02, -1.46, 0], [0, 0, -0.72]]}, {"site": "Cl3", "mean": -1.26, "tensor": [[-1.34, -0.05, 0], [-0.02, -0.97, 0], [0, 0, -1.47]]}]}, "structure": {"cell": {"a": 11.147, "c": 9.49}, "sites": [["Eu", "16i", 0.082, 0.2503, 0.2274], ["Si", "8h", 0.3171, 0.4042, 0], ["O", "8h", 0.3357, 0.5512, 0], ["O", "16i", 0.1282, 0.7542, 0.353], ["Cl", "4d", 0, 0.5, 0.25], ["Cl", "4e", 0, 0, 0.204], ["Cl", "8h", 0.1012, 0.7491, 0]], "relaxed_in": "r²SCAN", "starting_structure": "a measured one from the Crystallography Open Database"}, "ground_state": {"method": "r²SCAN", "program": "dft", "energy_above_hull_meV_per_atom": 0, "magnetic_order": "ferromagnetic"}, "notes_on_the_results": {"notes": ["Where the gap without exact exchange is narrow or closed, as it is here, HSE06's electronic permittivity can be far off."]}, "run_times": {"this_property": ["HSE06 single point (32 atoms, 3×3×3 k-mesh, spin-polarised): 2.5 min on 16 vCPUs (Intel Xeon).", "HSE06 DFPT permittivity and Born charges with their ground state (32 atoms, 3×3×3 k-mesh, further k-points of its own for the field's response, spin-polarised): 39 min on 32 vCPUs (Intel Xeon).", "Together these used 22 vCPU-hours."]}}